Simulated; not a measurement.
{"property": "adsorption energy", "adsorbate": "MoF6", "adsorbate_name": "molybdenum hexafluoride", "adsorbate_formula": "F6Mo", "surface": "TiN(111), with a full layer of O in the places of the next N, and H on one O in three", "series": ["Adsorption of compounds of Mo on TiN(111), with a full layer of O in the places of the next N, and H on one O in three, changing the ligands", "Adsorption of the compounds MF6 on TiN(111), with a full layer of O in the places of the next N, and H on one O in three, changing the central atom M", "Adsorption of MoF6 on the metals, nitrides and oxides that meet in selective deposition, changing the surface", "Adsorption of MoF6 on TiN(111), changing how the surface is ended"], "definition": "The energy of the slab with one adsorbate, less those of the relaxed clean slab and the free adsorbate, so that a negative one means binding. It has no zero-point, thermal or spin–orbit term.", "method": "Plane-wave PAW DFT, with a dipole correction and Gaussian smearing of 0.2 eV, extrapolated to none. r²SCAN+rVV10 relaxed the slabs at a cutoff of 570 eV with a shifted 2×2 mesh, and their energies are single points with a shifted 3×3 mesh. rev-vdW-DF2 and vdW-DF2 each relaxed the lowest structure and its references again, with no search of its own (so a looser form may be lower in it) and with the slab scaled to its own lattice, at 510 eV (570 for vdW-DF2). The free adsorbate is in a box, at Γ with 0.01 eV of smearing. The DFT code's cutoffs are the middle of a smooth edge, and its single points have its search for lower electronic states. Its runs with the adsorbate are spin-polarised, with a free moment.", "slab": "The slab was cut from the bulk crystal, with 7 atomic layers, of which 4 are Ti. The lowest 3 are held at the bulk's places. A held layer of O covers its back. Its cell has 48 Ti, 36 N, 24 O and 4 H, and one adsorbate on one side, which is 1.08 per nm².", "search": "The learned potential PET-MAD with D3 and another learned potential proposed poses from 240 starts and 48 further moves. DFT took a few steps in 11 trials, and went on to relax 3. The search was for the whole molecule, and didn't look for its reactions, whose products may lie much lower. One of DFT's starts was a structure from a separate study on the same slab. Whichever whole structure was lowest was relaxed further, with a tolerance of 0.005 eV/Å. Starts were put in contact, so a barrier may lie between the gas and a structure here.", "known_errors": "This sort of face wasn't checked against measurements. On others r²SCAN+rVV10 mostly bound small adsorbates too strongly, with mean errors of 23% for atoms, radicals and CO on bare metals, 31% for other molecules there and 41% on bare conducting compounds. Against the RPA on its own structures, on Cu, Ru, Mo and TiN, r²SCAN+rVV10 bound molecules more strongly by 0.42 eV on average (44%, in 38 cases), and atoms and radicals by 0.45 eV (12%, in 17). rev-vdW-DF2 did so by 21% and 13%. In 70 random cases, two searches that were at least as thorough as this one differed by over 0.05 eV in five (by up to 1.2 eV, or about 50%), and in a sixth only one of them found a minimum with the molecule whole. So a lower structure is missed in a few per cent or more. In 25 cases, 1.3 to 2 times the area moved the energy by 0.02 eV on average (1%), and 0.19 at most. On ten metallic faces two more held layers moved CO's and O's energies by 0.06 eV on average (2%), and by 0.13 at most.", "notes": ["This structure is in effect an addition, in which its F atoms have largely pulled a Ti out of the surface.", "The full, ordered layer is an idealised ending."], "adsorption_energy_eV": {"r²SCAN+rVV10": -2.53, "rev-vdW-DF2": -1.63, "vdW-DF2": -2.9}, "agreement": "The 3 functionals agree on the sign. They span 1.27 eV, or 50% of r²SCAN+rVV10's value.", "in_r²SCAN+rVV10": {"geometry": {"about": "A bond here is a distance within 0.4 Å of the sum of two covalent radii, or 0.3 Å with H.", "binding": "3 of its F are each bonded to 1 Ti of the surface. It accepts 2 hydrogen bonds. Within the slab 3 Ti–N and 1 O–H bonds opened and 1 O–H bond formed.", "bonds_to_the_surface": {"adsorbate F (which had bonds to 1 Mo) to surface Ti (which had 3 N and 3 O among its neighbours)": {"ang": [2.0, 2.04, 2.08], "bond_index_ICOBI": [0.38, 0.34, 0.3]}}, "hydrogen_bonds_ang": [{"surface O–H···F": 1.9}, {"surface O–H···F": 2.1}], "height_of_its_lowest_F_over_the_outermost_O_ang": 2.14, "its_most_changed_bonds_free_and_adsorbed_ang": {"Mo–F": [[1.829, 2.128], [1.829, 2.127], [1.829, 2.046], [1.829, 1.86]]}, "largest_move_in_the_slab_but_for_H_ang": {"Ti": 1.9}, "shortest_distance_to_its_periodic_images_ang": 7.11}, "parts_of_the_energy_eV": {"straining_the_slab": 3.01, "straining_the_adsorbate": 3.12, "joining_the_two_in_those_shapes": -8.66}, "rVV10's_term_within_the_whole_eV": -0.17, "bader_charges_e": {"net_on_the_adsorbate's_atoms": -1.43, "at_its_closest_bonds_before_and_after": {"adsorbate F (which had bonds to 1 Mo)": [-0.54, -0.69], "surface Ti (which had 3 N and 3 O among its neighbours)": [1.99, 2.36]}}, "dipole_of_the_free_adsorbate_debye": 0.0, "work_function_clean_and_covered_eV": [3.53, 5.91], "d_band_centre_of_the_clean_site_from_the_fermi_level_eV": {"Ti": 0.76}, "moments_muB": {"free_adsorbate": 0.0, "clean_slab": 0.0, "slab_with_the_adsorbate": 1.89, "of_which_on_the_adsorbate_by_hirshfeld": 1.82}, "other_relaxed_structures": [{"binding": "Its Mo is bonded to 1 Ti of the surface; 3 of its F are each bonded to 1 Ti of the surface. It accepts 1 hydrogen bond. Within the slab 3 Ti–N bonds opened.", "closest_bonds": ["adsorbate Mo (which had bonds to 6 F) to surface Ti (which had 3 N and 3 O among its neighbours), 2.52 Å", "adsorbate F (which had bonds to 1 Mo) to surface Ti (which had 3 N and 3 O among its neighbours), 2.04 Å"], "spin": "Unlike the main structure, this one was calculated without spin, and wasn't tested for a magnetic state.", "energy_from_the_same_zero_eV": -2.01}, {"binding": "No atom of it is within bonding distance of the surface. It accepts 3 hydrogen bonds.", "spin": "Unlike the main structure, this one was calculated without spin, and wasn't tested for a magnetic state.", "energy_from_the_same_zero_eV": -1.41}], "structure": {"about": "In Å, from the slab's nearest atom, with z along the outward normal.", "cell_ang": [[10.347, 0.0, 0.0], [-5.174, 8.961, 0.0], [0.0, 0.0, 31.0]], "adsorbate": ["Mo -1.75 2.30 2.75", "F -0.87 1.28 1.11", "F -2.52 3.54 3.91", "F -3.13 2.61 1.16", "F -0.98 3.69 1.46", "F -2.66 0.72 3.03", "F -0.28 2.20 3.88"], "nearest_atoms_of_the_slab": ["H 0.00 0.00 0.00", "Ti -1.60 2.73 -0.18", "H -4.88 2.72 0.01", "O -2.43 1.30 -1.05", "O 0.12 -0.21 -0.95", "O 0.09 2.76 -1.00", "O -2.41 4.21 -0.99", "O -5.02 2.75 -0.95", "O 0.14 5.73 -1.08", "H -2.49 -1.69 0.00", "Ti -1.59 -0.12 -2.16", "Ti -4.09 1.25 -2.12", "Ti 0.99 1.33 -2.10", "Ti -4.09 4.26 -2.10", "N -0.68 4.29 -3.33", "N -3.38 2.76 -3.33", "N -0.69 1.22 -3.33"]}}, "as_the_other_functionals_relaxed_it": {"rev-vdW-DF2": {"lattice_longer_by_percent": 0.1, "bond_from_its_F_to_Ti_ang": 2.05}, "vdW-DF2": {"lattice_longer_by_percent": 2.5, "binding": "3 of its F are each bonded to 1 Ti of the surface. It accepts 1 hydrogen bond. Within the slab 3 Ti–N and 1 O–H bonds opened and 1 O–H bond formed.", "bond_from_its_F_to_Ti_ang": 2.06}}, "orbital_levels_from_the_vacuum_eV": {"about": "An empty level within 1.2 eV of the vacuum is left out.", "r²SCAN+rVV10": {"free_adsorbate": {"highest_filled": -11.13, "lowest_empty": -6.26}}}, "runs_below": "They are those on the slab with its adsorbate, and any that ran out of memory. The references' had like inputs, and are left out with their warnings. The first steps were stopped after six on purpose, which the DFT code can call a failure.", "run_times": ["relaxations with a learned potential, and not DFT (119 atoms): 54 s on one shared H100.", "search for poses with the learned potential PET-MAD-S 1.6.0 and D3 (119 atoms): 864 s on 16 vCPUs (AMD EPYC).", "r²SCAN+rVV10 first steps from several poses in the DFT code, 3 runs (119 atoms): 344 to 705 s each on 8 vCPUs (AMD EPYC).", "r²SCAN+rVV10 relaxation, 3 runs (119 atoms): 304 to 850 s each on 8 vCPUs (AMD EPYC, AMD EPYC 9755).", "run in the DFT code that needed more memory: 1,485 s on 16 vCPUs (AMD EPYC 9755).", "r²SCAN+rVV10 single point (119 atoms): 969 s on 32 vCPUs (AMD EPYC 9755).", "r²SCAN+rVV10 single point, 2 runs (119 atoms): 575 to 1,430 s each on 8 vCPUs (AMD EPYC, AMD EPYC 9755).", "run in the DFT code that needed more memory, 2 runs: 326 to 444 s each on 8 vCPUs (AMD EPYC, AMD EPYC 9755).", "rev-vdW-DF2 relaxation (119 atoms): 585 s on 8 vCPUs (AMD EPYC 9755).", "rev-vdW-DF2 single point (119 atoms): 767 s on 16 vCPUs (AMD EPYC 9755).", "vdW-DF2 relaxation (119 atoms): 571 s on 16 vCPUs (AMD EPYC 9755).", "vdW-DF2 single point (119 atoms): 1,218 s on 16 vCPUs (AMD EPYC 9755)."]}